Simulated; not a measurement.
{"formula": "Sc7Hf2", "space_group": "P-31m", "property": "relaxed structure and formation energy", "method": {"name": "r²SCAN", "program": "dft", "known_error": "On alloys and other crystals with few anions or none in our tests, it missed measured formation enthalpies by 0.05 eV per atom and volumes by 1.5% on average. Its competing phases and elements may have used any of our builds. Put on one zero, their energies agreed within 0.13 meV per atom in nine of ten, but about one magnetic run in fifty ended in another state."}, "notes": ["A learned potential took the relaxation's first steps, and DFT finished it. No distortion of lower symmetry was looked for, except any that an order of spins or orbitals brings, so the crystal may be unstable against one.", "The values with spin–orbit coupling rest on a further run, with no atom moved and the spins started along c. All the others leave it out.", "The hull is built from a list of measured and predicted phases of these elements, in the same method. Most of those were relaxed by a learned potential and then loosely by DFT, which in a few left the potential's cell as it was.", "In our tests the cohesive energies of 22 transition metals missed by 0.4 eV per atom on average, and a compound carries its elements' errors in proportion.", "The states at the Fermi level are averaged over about 0.1 eV.", "A label such as Sc1 counts that element's sites, in the structure's order.", "The formation energy is relative to hcp Sc (ferromagnetic in r²SCAN, unlike the real metal; the moments lower that metal by about 40 meV per Sc atom) and hcp Hf.", "Our list of phases has no other structure of this formula, so none was compared."], "caution": "Some of these results are doubtful; see the notes after them.", "values": {"formation_energy_eV_per_atom": 0.088, "energy_above_hull_meV_per_atom": 89, "cohesive_energy_eV_per_atom": 4.46, "band_gap_eV": 0.0, "states_at_fermi_level_per_eV_per_atom": 1.1, "unenhanced_sommerfeld_coefficient_mJ_per_K2_per_mol_of_atoms": 2.6, "density_g_per_cm3": 5.13, "volume_Å3_per_atom": 24.18, "magnetic_order": "antiferromagnetic", "kind_of_order_is_decided_in_this_method": true, "net_moment_μB_per_formula_unit": 0.0, "formation_energy_with_spin_orbit_eV_per_atom": 0.086, "band_gap_with_spin_orbit_eV": 0.0, "states_at_fermi_level_with_spin_orbit_per_eV_per_atom": 1.13, "dimensions_of_bonding": 3, "is_polar": false, "nearest_neighbours_Å": {"Sc–Hf": 3.19, "Sc–Sc": 3.2}, "neighbours": {"Sc1": "6 Sc at 3.20 Å and 6 Hf at 3.23 Å [cuboctahedron]", "Sc2": "2 Hf at 3.19 Å and 10 Sc at 3.20 to 3.41 Å [cuboctahedron]", "Hf": "9 Sc (6 at 3.19 and 3 at 3.23 Å) and 3 Hf at 3.23 Å [cuboctahedron]"}, "lowest_mixture_of_other_formulas": [{"formula": "Sc", "share_of_atoms": 0.733}, {"formula": "ScHf5", "space_group": "P-62m", "share_of_atoms": 0.267, "formation_energy_eV_per_atom": -0.006, "structure_is_from": "the Materials Project"}], "energy_above_that_mixture_meV_per_atom": 89}, "structure": {"cell": {"a": 5.59, "c": 8.043}, "sites": [["Sc", "1a", 0, 0, 0], ["Sc", "6k", 0.3351, 0, 0.3228], ["Hf", "2c", "1/3", "2/3", 0]], "relaxed_in": "r²SCAN", "before_relaxation": {"source": "a calculated one from the Alexandria database", "space_group": "P-31m", "cell": {"a": 5.569, "c": 7.955}, "sites": [["Sc", "1a", 0, 0, 0], ["Sc", "6k", 0.3375, 0, 0.3246], ["Hf", "2c", "1/3", "2/3", 0]]}}, "notes_on_the_results": {"notes": ["DFT often gives a metal weak moments that the real one lacks, so this one's may not be real."]}, "run_times": {"relaxation_and_ground_state": ["The learned potential PET-MAD, first guess at the structure, which DFT may not use (9 atoms): 11 s on 4 vCPUs (AMD EPYC).", "r²SCAN single point, 7 runs (9 atoms): from 10 s (245 k-points, light settings) to 59 s (245 k-points, spin-polarised, light settings) on 4 vCPUs (AMD EPYC), summing to 4.0 min.", "r²SCAN single point, 23 runs (spin-polarised): from 20 s to 83 s (both of those: 9 atoms, 245 k-points, light settings) on 16 vCPUs, summing to 19 min.", "r²SCAN relaxation, 6 runs (spin-polarised): from 25 s (9 atoms, 245 k-points, 4 steps) to 2.0 min (9 atoms, 245 k-points, 8 steps) on 16 vCPUs (AMD EPYC), summing to 6.9 min.", "r²SCAN single point with band energies (9 atoms, 486 k-points, bands at 131 k-points, spin-polarised): 75 s on 16 vCPUs (AMD EPYC).", "r²SCAN single point with density of states (9 atoms, 81 k-points, 648-point k-mesh for the density of states, spin-polarised): 23 s on 16 vCPUs (AMD EPYC).", "r²SCAN+SOC single point with density of states (9 atoms, 81 k-points, 648-point k-mesh for the density of states): 57 s on 16 vCPUs (AMD EPYC).", "Together these used 7.8 vCPU-hours."]}}